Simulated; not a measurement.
{"material": "amorphous Si₂₉In₂₀Te₅₁", "family": "selector and phase-change alloys", "design": {"base": "Te", "second": "In", "second_percent": 20, "third": "Si", "third_percent": 29, "fourth": null, "fourth_percent": 0}, "nominal_atomic_percent": {"In": 20.0, "Si": 29.0, "Te": 51.0}, "method": "One cell of this glass, which learned potentials quenched from the melt and DFT then relaxed. One cell's values scatter about the glass's. The melts were cooled under a load, which was chosen to bring six trial glasses near their measured densities. So fast a quench leaves more disorder than a real glass has, and the composition may really crystallise or unmix. VASP then calculated the cells in r²SCAN+rVV10 at one k-point, without spin. A learned potential proposes how the ions follow a strain or a field, and directions in which it slides are pinned. That can leave one cell's modulus a fifth too high. The moduli are Voigt's averages, an upper bound. Neighbours are counted within 0.4 Å of the sum of their covalent radii but not across four-membered rings, and their means are over the atoms. The mean bond length averages each kind of bond's median. The formation energy is from the elements' crystals and molecules, with no correction. The electrons' responses are plain r²SCAN's. The spectrum is of independent electrons on a finer mesh, with the empty bands raised by HSE06's shift. Tauc's line is fitted where α is 100,000 to 400,000 per cm. The index is at 1550 nm, from that spectrum alone. The index leaves out the defects' absorption, below the Tauc gap or under 0.25 eV in r²SCAN. A nearly gapless cell's index can be a fifth from the others'.", "check_against_measurements": {"summary": "Against measurements on chalcogenide films and glasses, this method's mean error, and its root-mean-square error in a change, were: density 3% low and 4% (32 cases, and 1 with no value); Young's modulus 14% low and 20% (32 cases); index 7% high and 11% (18 cases); dielectric constant κ 4% high and 24% (8 cases, and 2 with no value); Tauc gap 22% low and 29% (27 cases). Over amorphous materials of all sorts, they were 1% high and 2% for 50 bond lengths, and 1% high and 13% for 53 coordination numbers. Between like materials the Tauc gap did no better than predicting no change. There were too few cases to judge dielectric constant κ. No formation energy or thermal conductivity was compared.", "properties": {"density": {"bar": "met", "least_change_taken_as_resolved": "10%"}, "Young's modulus": {"bar": "missed, with an error in a change of 20%, against a bar of 13% and 44% for predicting no change", "least_change_taken_as_resolved": "22%"}, "refractive index": {"bar": "missed, with an error in a change of 11%, against a bar of 3.5% and 22% for predicting no change", "least_change_taken_as_resolved": "13%"}, "mean bond length": {"bar": "missed, with an error in a change of 2.7% among films, against a bar of 2% and 22% for predicting no change", "least_change_taken_as_resolved": "4%"}, "mean coordination number": {"bar": "missed, with an error in a change of 13% (15% among films), against a bar of 10% and 69% for predicting no change", "least_change_taken_as_resolved": "17%"}}, "failed": {"Tauc gap, between like materials": "an error in a change of 29%, against a bar of 9% and 24% for predicting no change"}}, "atoms_in_the_cell": {"In": 20, "Si": 29, "Te": 51}, "density_g_per_cm3": 4.915, "youngs_modulus_gpa": 26.684, "mean_coordination": 2.88, "mean_bond_length_angstrom": 2.655, "formation_energy_ev_per_atom": -0.093, "bulk_modulus_gpa": 21.293, "shear_modulus_gpa": 10.334, "failures": [], "structure_from_the_learned_potential": {"cubic_cell_side_angstrom": 14.722, "positions_angstrom": {"In": [[3.727, 5.078, 10.657], [10.043, 12.258, 9.656], [8.846, 14.053, 2.953], [3.347, 8.707, 4.574], [7.057, 10.262, 6.779], [7.475, 2.822, 1.746], [3.336, 2.867, 0.332], [1.008, 8.008, 13.316], [14.171, 9.656, 7.786], [13.071, 13.256, 4.369], [4.891, 12.494, 9.029], [6.776, 6.945, 2.921], [14.157, 6.398, 2.605], [13.183, 3.133, 6.994], [4.827, 7.198, 13.413], [0.86, 14.614, 4.598], [14.513, 11.157, 2.521], [11.213, 10.173, 7.693], [3.026, 12.427, 1.098], [9.395, 10.096, 4.144]], "Si": [[4.884, 2.341, 4.501], [12.387, 14.228, 0.397], [2.626, 14.407, 6.538], [2.093, 10.086, 10.744], [9.505, 2.149, 8.846], [7.633, 4.897, 12.706], [10.827, 5.894, 9.095], [6.311, 10.636, 1.422], [1.183, 13.849, 8.331], [6.834, 3.124, 5.475], [12.596, 3.375, 0.421], [10.072, 11.137, 14.317], [12.003, 7.281, 5.658], [11.549, 13.982, 12.898], [9.961, 2.678, 11.042], [1.784, 4.252, 4.832], [9.842, 5.784, 12.866], [7.388, 1.169, 8.421], [9.679, 8.048, 12.241], [3.773, 1.717, 6.573], [13.158, 2.622, 12.997], [12.744, 0.337, 9.996], [5.322, 2.277, 8.3], [11.645, 1.314, 11.825], [8.286, 9.893, 0.432], [11.597, 1.475, 1.468], [3.286, 9.059, 9.048], [11.037, 4.769, 11.142], [0.022, 14.297, 0.201]], "Te": [[2.567, 11.327, 3.642], [13.22, 9.319, 4.889], [0.171, 4.269, 0.944], [0.714, 11.987, 14.211], [5.641, 9.806, 9.559], [14.257, 8.63, 0.978], [6.127, 4.51, 7.445], [13.046, 6.52, 7.929], [5.567, 12.53, 14.698], [13.548, 4.644, 11.534], [7.208, 13.884, 9.926], [2.347, 5.461, 13.106], [0.564, 1.216, 13.047], [7.463, 9.113, 12.91], [3.829, 4.347, 3.34], [4.72, 8.628, 1.526], [2.228, 3.645, 7.206], [9.369, 8.206, 1.97], [10.919, 5.353, 0.42], [10.537, 12.29, 5.488], [0.24, 1.302, 9.248], [11.935, 5.432, 4.009], [2.869, 6.667, 8.521], [6.869, 11.433, 3.713], [1.088, 6.696, 4.912], [7.967, 0.885, 5.95], [6.328, 6.205, 10.954], [5.576, 0.839, 2.583], [2.322, 12.718, 10.43], [9.213, 12.964, 12.832], [9.501, 8.018, 9.678], [9.924, 4.219, 7.396], [12.974, 12.764, 11.112], [8.316, 4.442, 3.92], [13.879, 12.68, 7.437], [9.577, 7.96, 6.115], [6.432, 5.067, 0.248], [9.383, 1.411, 0.278], [2.275, 10.147, 7.03], [5.78, 7.721, 5.553], [4.736, 13.047, 6.305], [7.599, 2.51, 11.925], [11.435, 1.124, 3.924], [14.532, 9.091, 10.882], [14.633, 2.639, 4.251], [3.296, 9.764, 12.94], [11.389, 12.153, 1.53], [11.55, 9.501, 13.1], [1.887, 0.262, 1.867], [11.1, 0.29, 8.032], [3.95, 2.289, 10.408]]}}, "structure_relaxed_by_dft": {"cubic_cell_side_angstrom": 14.812, "positions_angstrom": {"In": [[3.768, 5.125, 10.819], [9.974, 12.318, 9.633], [9.063, 14.048, 2.998], [3.591, 8.924, 4.459], [7.097, 10.474, 6.821], [7.476, 2.748, 1.729], [3.464, 2.906, 0.236], [0.928, 8.001, 13.337], [14.49, 9.73, 7.805], [13.185, 13.366, 4.361], [4.89, 12.614, 9.114], [6.673, 6.753, 3.089], [14.272, 6.451, 2.66], [13.593, 3.483, 7.346], [4.82, 7.23, 13.59], [0.808, 14.809, 4.66], [14.557, 11.239, 2.54], [11.332, 10.126, 7.848], [3.02, 12.621, 1.188], [9.482, 10.135, 4.121]], "Si": [[4.94, 2.283, 4.565], [12.448, 14.334, 0.338], [2.647, 14.55, 6.573], [2.102, 10.133, 10.791], [9.543, 2.093, 8.857], [7.629, 4.852, 12.767], [10.794, 5.915, 9.135], [6.314, 10.731, 1.461], [1.19, 13.911, 8.344], [6.948, 2.993, 5.49], [12.615, 3.398, 0.359], [10.091, 11.163, 14.373], [12.01, 7.467, 5.731], [11.6, 14.074, 12.939], [10.026, 2.648, 11.053], [1.804, 4.334, 4.882], [9.842, 5.742, 12.931], [7.408, 1.113, 8.461], [9.666, 8.03, 12.328], [3.816, 1.744, 6.642], [13.223, 2.644, 13.034], [12.818, 0.304, 10.03], [5.376, 2.281, 8.357], [11.731, 1.314, 11.856], [8.3, 9.92, 0.452], [11.631, 1.477, 1.407], [3.375, 9.148, 9.108], [11.046, 4.765, 11.175], [0.004, 14.427, 0.163]], "Te": [[2.507, 11.564, 3.736], [13.369, 9.446, 4.994], [0.085, 4.293, 0.942], [0.746, 12.106, 14.336], [5.708, 9.948, 9.626], [14.383, 8.707, 1.034], [6.299, 4.465, 7.446], [12.99, 6.783, 8.065], [5.551, 12.653, 0.016], [13.562, 4.62, 11.481], [7.212, 13.983, 10.048], [2.244, 5.371, 13.166], [0.563, 1.282, 13.103], [7.464, 9.123, 13.033], [3.861, 4.271, 3.389], [4.651, 8.803, 1.579], [2.341, 3.74, 7.27], [9.429, 8.264, 1.983], [10.981, 5.398, 0.368], [10.622, 12.35, 5.442], [0.236, 1.269, 9.262], [11.937, 5.674, 4.006], [2.937, 6.739, 8.659], [6.959, 11.525, 3.756], [1.24, 6.832, 4.863], [8.025, 0.707, 6.029], [6.39, 6.165, 10.987], [5.609, 0.731, 2.691], [2.324, 12.803, 10.456], [9.28, 13.018, 12.876], [9.418, 7.995, 9.764], [10.112, 4.138, 7.423], [13.01, 12.828, 11.156], [8.511, 4.159, 3.948], [13.975, 12.699, 7.517], [9.537, 8.031, 6.123], [6.408, 4.966, 0.202], [9.422, 1.403, 0.216], [2.466, 10.213, 7.026], [5.808, 7.911, 5.846], [4.781, 13.233, 6.4], [7.675, 2.47, 11.939], [11.569, 1.122, 3.868], [14.616, 9.123, 10.832], [14.637, 2.813, 4.416], [3.232, 9.821, 13.001], [11.568, 12.163, 1.408], [11.563, 9.516, 13.123], [1.796, 0.371, 1.88], [11.147, 0.222, 8.089], [3.998, 2.321, 10.468]]}}, "run_times": ["melt and quench on a learned NEP in LAMMPS, and an anneal on PET-MAD-S 1.6, 6 runs (100 atoms): 815 to 931 s each on 4 vCPUs (AMD EPYC, Intel Xeon).", "r²SCAN+rVV10 relaxation in VASP, 6 runs (100 atoms): 736 to 1,547 s each on 16 vCPUs (AMD EPYC, Intel Xeon).", "r²SCAN response to a field in VASP, with no result: 99 s on 16 vCPUs (AMD EPYC).", "r²SCAN+rVV10 elastic constants in VASP, 6 runs (100 atoms): 789 to 2,613 s each on 16 vCPUs (AMD EPYC, Intel Xeon).", "HSE06 levels in VASP, 4 runs (100 atoms): 139 to 210 s each on 16 vCPUs (AMD EPYC, Intel Xeon).", "r²SCAN optical spectrum in VASP, 4 runs (100 atoms): 329 to 522 s each on 16 vCPUs (AMD EPYC, Intel Xeon).", "r²SCAN response to a field in VASP, 3 runs (100 atoms): 1,529 to 2,437 s each on 16 vCPUs (AMD EPYC, Intel Xeon).", "r²SCAN+rVV10 force constants in VASP, 3 runs (100 atoms): 488 to 1,275 s each on 16 vCPUs (AMD EPYC, Intel Xeon)."]}